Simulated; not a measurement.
{"formula": "NaCuPO4", "space_group": "P2_12_12_1", "property": "refractive index and optical absorption", "method": {"name": "r²SCAN by independent particles, moved to HSE06's gap, without excitons, local fields, phonons or spin–orbit coupling", "program": "dft", "known_error": "We have no test on magnets, and in our tests on 54 other crystals with direct gaps over 1.2 eV, it missed the refractive index measured below the gap by 3% on average."}, "notes": ["The onsets share the error of HSE06's gap. In our tests on nine magnetic oxides of copper, HSE06's gap was always wider than the measured one, by 1.4 eV on average.", "Coordinates of k are in the reciprocal axes of the conventional cell.", "The remaining notes are on the crystal's structure and ground state.", "A real form can lie above another if it is made at high pressure or temperature. DFT can also misrank two forms, as r²SCAN puts rutile above anatase, and hcp Co above bcc.", "r²SCAN can choose the wrong magnetic order, or give one to a crystal that really has none."], "caution": "Some of these results are doubtful; see the notes after them.", "structure": {"cell": {"a": 4.777, "b": 7.174, "c": 9.702}, "sites": [["Na", "4a", 0.0177, 0.2302, 0.1869], ["Cu", "4a", -0.0048, 0.0646, 0.5451], ["P", "4a", 0.0694, 0.9762, 0.8675], ["O", "4a", 0.1684, 0.037, 0.7234], ["O", "4a", 0.202, 0.7809, 0.8949], ["O", "4a", 0.2131, 0.1077, 0.9728], ["O", "4a", 0.2496, 0.5215, 0.1212]], "relaxed_in": "r²SCAN", "starting_structure": "a calculated one from the Materials Project"}, "values": {"refractive_index_at_long_wavelengths": 1.67, "electronic_permittivity": 2.8, "refractive_index_at_589_nm": 1.71, "refractive_index_at_589_nm_by_polarisation": {"along a": 1.71, "along b": 1.68, "along c": 1.73}, "birefringence_at_long_wavelengths": 0.046, "birefringence_at_589_nm": 0.053, "abbe_number": 28, "onset_of_direct_absorption_at_1_per_μm_eV": 4.05, "onset_above_band_gap_eV": 0.0, "onset_of_direct_absorption_at_10_per_μm_eV": 4.13, "direct_absorption_at_589_nm_per_μm": 0, "efficiency_of_an_ideal_solar_cell_0.5_μm_thick_by_direct_absorption_percent": 0.0}, "ground_state": {"method": "r²SCAN", "program": "dft", "energy_above_hull_meV_per_atom": 6, "magnetic_order": "antiferromagnetic"}, "notes_on_the_results": {"notes": ["Every transition is moved up by 2.36 eV, which makes the least direct gap 4.05 eV, as in HSE06. That is also its band gap.", "The transition across r²SCAN's least direct gap, at the zone-boundary point k = (0.5, 0.5, 0), is weak: its Kane energy 2|p|²/m is 0.05 eV, as a mean over polarisations (0.11 along a, 0.05 along b and 0.00 along c). No transition at that point up to 3.0 eV higher has a mean Kane energy of 1 eV. But absorption is strong just above that gap, so the transition across the least direct gap doesn't describe the edge.", "The polarisations' onsets lie close together: their spread, from where one reaches 1 per μm to where all do, is 0.02 eV.", "Up to 11 eV, the mean ε₂, smoothed, has peaks of 1.4 at 4.3 eV, 1.2 at 4.8 eV, 1.3 at 5.9 eV and 0.85 at 7.5 eV.", "The shift exceeds the gap that it corrects, so the strength of the absorption near the edge is uncertain. Where that absorption is strong, the index is uncertain too, even at long wavelengths. In a magnet one shift for all transitions is crude, and those within an ion's own shell, which colour many such crystals, are missing.", "The remaining notes are on the crystal's structure and ground state.", "The crystal lies 6 meV per atom above another structure of this formula, a measured one (COD 2001497) in space group P2_1/c.", "Without a U, the gap in r²SCAN of a compound with moments on an open d shell can be several times too narrow."]}, "run_times": {"this_property": ["HSE06 single point with band energies (28 atoms, 45 k-points, bands at 7 k-points, spin-polarised): 2.7 min on 16 vCPUs (AMD EPYC).", "r²SCAN single point with independent-particle optics, 2 runs (28 atoms, 120 k-points, spin-polarised): 2.2 min (1 k-point for the optics, 39 empty bands) and 16 min (76 empty bands) on 16 vCPUs (AMD EPYC).", "Together these used 5.6 vCPU-hours."]}}